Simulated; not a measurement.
{"formula": "C13H14BClN4O4", "space_group": "P-1", "property": "refractive index and optical absorption", "method": {"name": "r²SCAN+rVV10 by independent particles, moved to HSE06's gap, without excitons, local fields, phonons or spin–orbit coupling", "program": "dft", "known_error": "In our tests on three crystals of molecules or rare-gas atoms the refractive index was 6 to 9% too high, partly because their relaxed cells are denser than the measured ones."}, "notes": ["Local fields, which are strong in a molecule or a molecular ion, would lower the index most along its bonds, and can halve the birefringence, though they hardly changed a carbonate's.", "The onsets rest on HSE06's gap, which is too narrow in such crystals, and leave out excitons, which lower a real edge and so take back much of that error, or reverse it. In our two tests, that gap lay 0.3 and 0.4 eV above the measured edge of absorption.", "Coordinates of k are in the reciprocal axes of the conventional cell.", "The remaining notes are on the crystal's structure and ground state.", "In a crystal of molecules, the gap in r²SCAN+rVV10 was typically 35 to 45% narrower than by G₀W₀ in our tests."], "structure": {"cell": {"a": 7.393, "b": 9.35, "c": 11.545, "alpha": 84.38, "beta": 74.59, "gamma": 68.68}, "sites": [["C", "2i", 0.0102, 0.2943, 0.3901], ["C", "2i", 0.0383, 0.1901, 0.3032], ["C", "2i", 0.0151, 0.7614, 0.8046], ["C", "2i", 0.0749, 0.5501, 0.6329], ["C", "2i", 0.0972, 0.6051, 0.826], ["C", "2i", 0.1302, 0.4959, 0.7406], ["C", "2i", 0.2539, 0.6757, 0.1608], ["C", "2i", 0.3784, 0.3987, 0.1263], ["C", "2i", 0.399, 0.5055, 0.3098], ["C", "2i", 0.3898, 0.8666, 0.5701], ["C", "2i", 0.4798, 0.3512, 0.3451], ["C", "2i", 0.5003, 0.122, 0.0915], ["C", "2i", 0.4914, 0.7704, 0.725], ["H", "2i", -0.0082, 0.8452, 0.8707], ["H", "2i", 0.051, 0.2542, 0.4742], ["H", "2i", 0.1004, 0.4672, 0.5654], ["H", "2i", 0.1363, 0.5688, 0.911], ["H", "2i", 0.1143, 0.7307, 0.227], ["H", "2i", 0.2257, 0.6701, 0.0741], ["H", "2i", 0.2891, 0.3249, 0.9192], ["H", "2i", 0.3044, 0.1132, 0.6893], ["H", "2i", 0.3288, 0.9471, 0.5046], ["H", "2i", 0.3536, 0.7392, 0.1547], ["H", "2i", 0.3716, 0.1419, 0.0554], ["H", "2i", 0.3682, 0.891, 0.9831], ["H", "2i", 0.4416, 0.6613, 0.4849], ["H", "2i", 0.4731, 0.9815, 0.854], ["B", "2i", 0.2265, 0.3182, 0.7609], ["O", "2i", 0.241, 0.2235, 0.674], ["O", "2i", 0.29, 0.2552, 0.8615], ["O", "2i", 0.3328, 0.4224, 0.0293], ["O", "2i", 0.37, 0.6224, 0.3643], ["N", "2i", 0.3486, 0.5188, 0.1996], ["N", "2i", 0.4105, 0.9063, 0.6726], ["N", "2i", 0.4617, 0.2517, 0.1664], ["N", "2i", 0.4523, 0.7147, 0.5557], ["Cl", "2i", 0.1422, -0.0058, 0.3285]], "relaxed_in": "r²SCAN+rVV10", "starting_structure": "a measured one from the Crystallography Open Database"}, "values": {"refractive_index_at_long_wavelengths": 1.74, "electronic_permittivity": 3.03, "refractive_index_at_589_nm": 1.78, "refractive_index_at_589_nm_by_polarisation": {"at 28° from a": 1.49, "at 14° from c": 1.86, "nearly perpendicular to the ac plane": 1.96}, "birefringence_at_long_wavelengths": 0.414, "birefringence_at_589_nm": 0.47, "abbe_number": 23, "onset_of_direct_absorption_at_1_per_μm_eV": 4.34, "onset_above_band_gap_eV": 0.02, "onset_of_direct_absorption_at_10_per_μm_eV": 4.36, "direct_absorption_at_589_nm_per_μm": 0, "efficiency_of_an_ideal_solar_cell_0.5_μm_thick_by_direct_absorption_percent": 0.0}, "ground_state": {"method": "r²SCAN+rVV10", "program": "dft", "energy_above_hull_meV_per_atom": 224, "magnetic_order": "none"}, "notes_on_the_results": {"notes": ["Every transition is moved up by 0.78 eV, which makes the least direct gap 4.34 eV, as in HSE06. The band gap in HSE06 is 4.32 eV, and without phonons nothing is absorbed between the two.", "The transition across r²SCAN+rVV10's least direct gap, at a point near k = (0.5, 0.53, 0.2), is weak: its Kane energy 2|p|²/m is 0.71 eV, as a mean over polarisations. The first transition at that point whose mean Kane energy is 1 eV or more lies 0.53 eV higher. But absorption is strong just above that gap, so the transition across the least direct gap doesn't describe the edge.", "Some polarisation reaches 1 per μm at 4.34 eV, and at 4.86 eV all of them do, a spread of 0.52 eV. The first polarisation lies nearly perpendicular to the ac plane and the last at 37° from c, 90° apart.", "Up to 11 eV, the mean ε₂, smoothed by 0.1 eV, has 5 peaks, of which the lowest in energy and the most prominent are 1.6 at 4.5 eV, 4.1 at 5.4 eV, 5.2 at 5.8 eV and 1.3 at 7.2 eV.", "The remaining notes are on the crystal's structure and ground state.", "Its volume ends 8% smaller than in the measured structure from which it began. The calculation leaves out thermal and zero-point expansion."]}, "run_times": {"this_property": ["HSE06 single point with band energies (74 atoms, 12 k-points, bands at 8 k-points): 86 s on 32 vCPUs (Intel Xeon).", "r²SCAN+rVV10 single point with independent-particle optics (74 atoms, 24 k-points, 296 bands, k·p interpolation between the k-points): 41 s on 16 vCPUs (AMD EPYC).", "r²SCAN+rVV10 single point with independent-particle optics (74 atoms, 24 k-points, 1 k-point for the optics, 111 empty bands): 39 s on 16 vCPUs (AMD EPYC).", "Together these used 67 vCPU-minutes."]}}